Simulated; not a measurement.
{"formula": "BaZnOS", "space_group": "Cmcm", "property": "phonon spectrum", "method": {"name": "harmonic phonons by finite displacements in r²SCAN", "program": "The DFT code for the forces and phonopy 4.13 for the interpolation, with our own scripts for the force constants and sums", "known_error": "In our tests of r²SCAN on insulators without moments, the highest optical frequency at Γ, without any longitudinal shift, was typically 1.3% from the measured one (91 crystals) and the entropy at 298 K 1.2% (62), with nine in ten within about 6 and 4%, but one soft polar mode was 30% too low."}, "notes": ["The force constants are from frozen waves at 12 distinct wavevectors, on a superlattice that is at least 12 Å across.", "The LO–TO splitting is from Born charges and ε∞ found by perturbation theory with r²SCAN.", "The optical frequencies at Γ are without the shift of the longitudinal modes.", "The sums over the modes are given whether or not the crystal survives to each temperature, and leave out anharmonicity and thermal expansion.", "An instability between the calculated wavevectors could be missed, as could a weak one to a uniform strain.", "The Debye temperature is that of a Debye spectrum with the same mean frequency, and can lie far from the usual one, which rests on the sound waves.", "The dispersion's lines are in the reciprocal axes of the conventional cell, and run from Γ up to the wave that doubles the primitive cell. A point with * is interpolated, which is least sure for the lowest branches, and can make a real mode imaginary. At ζ = 0 the longitudinal modes have their shift for that direction.", "Wavevectors q are in the reciprocal axes of the conventional cell. After ≡ comes the shortest equivalent one.", "The remaining notes are on the crystal's structure and ground state.", "The gap in r²SCAN is typically 20 to 30% too narrow, by our tests."], "structure": {"cell": {"a": 3.954, "b": 12.904, "c": 6.124}, "sites": [["Ba", "4c", 0, 0.3926, 0.25], ["Zn", "4c", 0, 0.0971, 0.25], ["O", "4a", 0, 0, 0], ["S", "4c", 0, 0.6918, 0.25]], "relaxed_in": "r²SCAN", "starting_structure": "a measured one from the Crystallography Open Database"}, "values": {"has_imaginary_modes": false, "highest_frequency_cm-1": 634, "optical_frequencies_at_gamma_cm-1": [69, 90, 91, 93, 111, 121, 130, 143, 171, 184, 191, 191, 197, 210, 245, 283, 294, 300, 310, 491, 609], "highest_longitudinal_frequency_at_gamma_cm-1": 634, "frequencies_at_zone_boundary_cm-1": {"q = (1, 0, 0) ≡ (0, 1, 0)": [41, 58, 70, 83, 89, 97, 104, 107, 114, 119, 148, 165, 184, 185, 191, 201, 211, 262, 289, 302, 305, 349, 491, 629], "q = (0, 0, 1/2)": [56, 56, 61, 61, 107, 107, 112, 112, 131, 131, 174, 174, 179, 179, 192, 192, 265, 265, 281, 281, 297, 297, 585, 585], "q = (1/2, 1/2, 0)": [69, 74, 76, 78, 93, 97, 118, 129, 131, 164, 174, 174, 174, 196, 204, 210, 236, 255, 266, 308, 330, 334, 489, 587], "q = (1, 0, 1/2) ≡ (0, 1, 1/2)": [69, 69, 80, 80, 105, 105, 115, 115, 126, 126, 170, 170, 179, 179, 194, 194, 240, 240, 296, 296, 303, 303, 571, 571], "q = (1/2, 1/2, 1/2)": [74, 74, 90, 90, 105, 105, 128, 128, 136, 136, 173, 173, 179, 179, 227, 227, 252, 252, 279, 279, 326, 326, 550, 550]}, "dispersion_cm-1": {"(ζ, 0, 0)": {"ζ = 0": [0, 0, 0, 69, 90, 91, 93, 121, 122, 130, 143, 171, 184, 191, 191, 210, 245, 260, 283, 300, 310, 366, 491, 609], "ζ = 1/4*": [47, 57, 86, 90, 93, 94, 95, 124, 130, 148, 155, 172, 179, 185, 198, 210, 250, 261, 281, 295, 316, 357, 490, 595], "ζ = 1/2*": [69, 76, 76, 79, 92, 95, 118, 129, 130, 167, 168, 173, 177, 196, 204, 210, 237, 256, 265, 309, 323, 340, 489, 587], "ζ = 3/4*": [53, 59, 67, 79, 86, 98, 99, 121, 132, 155, 157, 161, 186, 189, 198, 209, 227, 258, 268, 310, 322, 335, 489, 601], "ζ = 1": [41, 58, 70, 83, 89, 97, 104, 107, 114, 119, 148, 165, 184, 185, 191, 201, 211, 262, 289, 302, 305, 349, 491, 629]}, "(0, ζ, 0)": {"ζ = 0": [0, 0, 0, 69, 90, 91, 93, 111, 121, 143, 152, 171, 184, 191, 191, 197, 210, 283, 288, 294, 300, 352, 491, 634], "ζ = 1/4*": [15, 22, 30, 70, 89, 94, 94, 110, 120, 144, 149, 170, 184, 190, 191, 198, 211, 275, 293, 295, 300, 352, 491, 633], "ζ = 1/2*": [28, 40, 57, 71, 86, 95, 99, 109, 117, 140, 145, 168, 184, 187, 191, 199, 211, 267, 292, 301, 302, 350, 491, 631], "ζ = 3/4*": [37, 53, 71, 78, 84, 96, 103, 109, 114, 127, 147, 166, 185, 185, 191, 200, 211, 263, 290, 302, 304, 349, 491, 630], "ζ = 1": [41, 58, 70, 83, 89, 97, 104, 107, 114, 119, 148, 165, 184, 185, 191, 201, 211, 262, 289, 302, 305, 349, 491, 629]}, "(0, 0, ζ)": {"ζ = 0": [0, 0, 0, 69, 90, 91, 104, 111, 121, 130, 144, 184, 191, 191, 197, 210, 245, 255, 283, 294, 300, 310, 552, 609], "ζ = 1/8*": [16, 16, 35, 69, 90, 93, 110, 111, 120, 130, 145, 185, 189, 189, 197, 208, 247, 257, 281, 294, 300, 307, 555, 607], "ζ = 1/4*": [32, 32, 65, 67, 85, 100, 110, 117, 122, 131, 149, 184, 185, 187, 196, 201, 252, 262, 278, 295, 299, 301, 563, 603], "ζ = 3/8*": [45, 47, 63, 72, 94, 107, 111, 114, 129, 132, 161, 179, 179, 189, 191, 194, 258, 269, 274, 292, 296, 298, 574, 596], "ζ = 1/2": [56, 56, 61, 61, 107, 107, 112, 112, 131, 131, 174, 174, 179, 179, 192, 192, 265, 265, 281, 281, 297, 297, 585, 585]}}, "density_of_states": {"bin_width_cm-1": 40, "percent_of_modes": [1, 12, 18, 14, 17, 9, 9, 8, 5, 0, 0, 0, 2, 2, 3, 1]}, "mean_frequency_cm-1": 205, "mean_frequency_by_element_cm-1": {"Ba": 95, "Zn": 176, "O": 320, "S": 231}, "debye_temperature_of_the_mean_frequency_K": 394, "widest_gap_cm-1": 123, "branch_groups": [{"branches": 22, "range_cm-1": [0, 366], "kinetic_energy_percent": {"Ba": 27, "S": 27, "Zn": 27, "O": 19}}, {"branches": 2, "range_cm-1": [489, 634], "kinetic_energy_percent": {"O": 94}}], "zero_point_energy_meV_per_atom": 38.2, "vibrational_free_energy_meV_per_atom": {"50 K": 38, "100 K": 34, "200 K": 17, "298 K": -11, "600 K": -137, "1000 K": -362}, "vibrational_entropy_J_per_K_mol_atoms": {"50 K": 3.2, "100 K": 10.4, "200 K": 22.6, "298 K": 31.2, "600 K": 47.6, "1000 K": 60.2}, "isochoric_heat_capacity_J_per_K_mol_atoms": {"50 K": 6.7, "100 K": 14.2, "200 K": 20.4, "298 K": 22.5, "600 K": 24.3, "1000 K": 24.7}, "isochoric_specific_heat_at_298_K_J_per_g_K": 0.359, "mean_on_site_force_constant_N_per_m": {"Ba": 84, "Zn": 145, "O": 123, "S": 113}, "rms_displacement_along_one_axis_at_298_K_Å": {"Ba": 0.092, "Zn": 0.086, "O": 0.11, "S": 0.092}, "rms_displacement_along_one_axis_at_0_K_Å": {"Ba": 0.038, "Zn": 0.043, "O": 0.067, "S": 0.052}, "rms_displacement_by_axis_at_298_K_Å": {"Ba": {"a": 0.089, "b": 0.096, "c": 0.091}, "Zn": {"a": 0.088, "b": 0.085, "c": 0.085}, "O": {"a": 0.122, "b": 0.109, "c": 0.1}, "S": {"a": 0.078, "b": 0.092, "c": 0.105}}}, "ground_state": {"method": "r²SCAN", "program": "dft", "energy_above_hull_meV_per_atom": 0, "magnetic_order": "none"}, "notes_on_the_results": {"notes": ["The zone's boundary is listed only where a wave doubles the cell. The softest mode there has 51% of its kinetic energy on Ba, 33% on Zn and 11% on O, and moves the atoms mostly along c. O moves furthest."]}, "run_times": {"this_property": ["r²SCAN single point, 11 runs (8 atoms, 192 k-points): 12 to 23 s each on 4 vCPUs (AMD EPYC), summing to 3.6 min.", "r²SCAN single point, 60 runs: from 11 s (16 atoms, 96 k-points) to 68 s (48 atoms, 32 k-points) on 16 vCPUs (AMD EPYC), summing to 28 min.", "r²SCAN DFPT permittivity and Born charges with their ground state (8 atoms, 120 k-points, further k-points of its own for the field's response): 15 s on 16 vCPUs (AMD EPYC).", "phonopy, phonon spectrum and thermal properties from given force constants (8 atoms): 3 s on 4 vCPUs (AMD EPYC).", "phonopy, phonon density of states from given force constants (8 atoms): 2 s on 4 vCPUs (AMD EPYC).", "phonopy, phonon dispersion from given force constants (8 atoms): 2 s on 4 vCPUs (AMD EPYC).", "Together these used 7.8 vCPU-hours."]}}